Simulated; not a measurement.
{"formula": "Y2Ge2O7", "space_group": "P-1", "property": "electric field gradients and quadrupole couplings", "method": {"name": "r²SCAN", "program": "dft", "known_error": "In our tests on 74 crystals, 83 quadrupole couplings of various elements lay typically 10% from the measured ones, and within 25% four times in five, though small ones can be far off."}, "notes": ["The gradients are for atoms at rest. Vzz is the tensor's principal value of largest size. A coupling is the size of eQVzz/h, for the isotope's tabulated quadrupole moment Q (Stone, IAEA, INDC(NDS)-0833, 2021). A site's number counts its element's sites in the structure's order.", "The remaining notes are on the crystal's structure and ground state.", "The gap in r²SCAN is typically 20 to 30% too narrow, by our tests."], "caution": "Some of these results are doubtful; see the notes after them.", "structure": {"cell": {"a": 6.802, "b": 6.848, "c": 12.171, "alpha": 94.57, "beta": 90.49, "gamma": 92.72}, "sites": [["Y", "2i", 0.0434, 0.1449, 0.3592], ["Y", "2i", 0.1892, 0.6722, 0.8841], ["Y", "2i", 0.261, 0.3438, 0.6303], ["Y", "2i", 0.3157, 0.0396, 0.1128], ["Ge", "2i", 0.1572, 0.1569, 0.8857], ["Ge", "2i", 0.2513, 0.6418, 0.4084], ["Ge", "2i", 0.306, 0.514, 0.1657], ["Ge", "2i", 0.4222, 0.8426, 0.6303], ["O", "2i", 0.0112, 0.0013, 0.1911], ["O", "2i", 0.0627, 0.8042, 0.4161], ["O", "2i", 0.0862, 0.2246, 0.0197], ["O", "2i", 0.0962, 0.4076, 0.225], ["O", "2i", 0.1798, 0.417, 0.456], ["O", "2i", 0.2287, 0.3564, 0.8156], ["O", "2i", 0.2511, 0.6771, 0.6871], ["O", "2i", 0.2587, 0.0257, 0.6164], ["O", "2i", 0.2703, 0.6974, 0.0775], ["O", "2i", 0.3437, 0.9928, 0.9145], ["O", "2i", 0.3582, 0.0888, 0.3039], ["O", "2i", 0.4118, 0.6325, 0.2941], ["O", "2i", 0.4595, 0.7294, 0.4956], ["O", "2i", 0.4694, 0.3389, 0.1204]], "relaxed_in": "r²SCAN", "starting_structure": "a calculated one from the Alexandria database"}, "values": {"sites": {"Y1": {"Vzz_1e21_V_per_m2": -9.9, "asymmetry": 0.99}, "Y2": {"Vzz_1e21_V_per_m2": 12.6, "asymmetry": 0.01}, "Y3": {"Vzz_1e21_V_per_m2": 11.5, "asymmetry": 0.18}, "Y4": {"Vzz_1e21_V_per_m2": -6.17, "asymmetry": 0.59}, "Ge1": {"Vzz_1e21_V_per_m2": 6.62, "asymmetry": 0.43, "isotope": "73Ge", "quadrupole_coupling_size_MHz": 31.4, "highest_NQR_line_MHz": 5.15}, "Ge2": {"Vzz_1e21_V_per_m2": 10.7, "asymmetry": 0.37, "isotope": "73Ge", "quadrupole_coupling_size_MHz": 50.8, "highest_NQR_line_MHz": 8.37}, "Ge3": {"Vzz_1e21_V_per_m2": 11.8, "asymmetry": 0.13, "isotope": "73Ge", "quadrupole_coupling_size_MHz": 55.7, "highest_NQR_line_MHz": 9.27}, "Ge4": {"Vzz_1e21_V_per_m2": -7.82, "asymmetry": 0.68, "isotope": "73Ge", "quadrupole_coupling_size_MHz": 37.1, "highest_NQR_line_MHz": 5.94}, "O1": {"Vzz_1e21_V_per_m2": 8.3, "asymmetry": 0.32, "Vzz_axis": "towards a neighbouring Ge", "isotope": "17O", "quadrupole_coupling_size_MHz": 5.14, "highest_NQR_line_MHz": 1.51}, "O2": {"Vzz_1e21_V_per_m2": 9.56, "asymmetry": 0.18, "Vzz_axis": "towards a neighbouring Ge", "isotope": "17O", "quadrupole_coupling_size_MHz": 5.92, "highest_NQR_line_MHz": 1.76}, "O3": {"Vzz_1e21_V_per_m2": 7.9, "asymmetry": 0.1, "Vzz_axis": "towards a neighbouring Ge", "isotope": "17O", "quadrupole_coupling_size_MHz": 4.89, "highest_NQR_line_MHz": 1.46}, "O4": {"Vzz_1e21_V_per_m2": 9.27, "asymmetry": 0.09, "Vzz_axis": "towards a neighbouring Ge", "isotope": "17O", "quadrupole_coupling_size_MHz": 5.74, "highest_NQR_line_MHz": 1.72}, "O5": {"Vzz_1e21_V_per_m2": 9.75, "asymmetry": 0.35, "Vzz_axis": "towards a neighbouring Ge", "isotope": "17O", "quadrupole_coupling_size_MHz": 6.03, "highest_NQR_line_MHz": 1.77}, "O6": {"Vzz_1e21_V_per_m2": 8.83, "asymmetry": 0.34, "Vzz_axis": "towards a neighbouring Ge", "isotope": "17O", "quadrupole_coupling_size_MHz": 5.46, "highest_NQR_line_MHz": 1.6}, "O7": {"Vzz_1e21_V_per_m2": 7.23, "asymmetry": 0.13, "Vzz_axis": "towards a neighbouring Ge", "isotope": "17O", "quadrupole_coupling_size_MHz": 4.48, "highest_NQR_line_MHz": 1.34}, "O8": {"Vzz_1e21_V_per_m2": 7.74, "asymmetry": 0.12, "Vzz_axis": "towards a neighbouring Ge", "isotope": "17O", "quadrupole_coupling_size_MHz": 4.79, "highest_NQR_line_MHz": 1.43}, "O9": {"Vzz_1e21_V_per_m2": 9.96, "asymmetry": 0.42, "Vzz_axis": "towards a neighbouring Ge", "isotope": "17O", "quadrupole_coupling_size_MHz": 6.16, "highest_NQR_line_MHz": 1.79}, "O10": {"Vzz_1e21_V_per_m2": 6.39, "asymmetry": 0.13, "Vzz_axis": "towards a neighbouring Ge", "isotope": "17O", "quadrupole_coupling_size_MHz": 3.96, "highest_NQR_line_MHz": 1.18}, "O11": {"Vzz_1e21_V_per_m2": 9.93, "asymmetry": 0.3, "Vzz_axis": "towards a neighbouring Ge", "isotope": "17O", "quadrupole_coupling_size_MHz": 6.14, "highest_NQR_line_MHz": 1.81}, "O12": {"Vzz_1e21_V_per_m2": 8.46, "asymmetry": 0.97, "Vzz_axis": "at 19° to its shortest bond (to Ge)", "isotope": "17O", "quadrupole_coupling_size_MHz": 5.24, "highest_NQR_line_MHz": 1.39}, "O13": {"Vzz_1e21_V_per_m2": 9.07, "asymmetry": 0.94, "Vzz_axis": "at 30° to its shortest bond (to Ge)", "isotope": "17O", "quadrupole_coupling_size_MHz": 5.61, "highest_NQR_line_MHz": 1.5}, "O14": {"Vzz_1e21_V_per_m2": 9.49, "asymmetry": 0.21, "Vzz_axis": "towards a neighbouring Ge", "isotope": "17O", "quadrupole_coupling_size_MHz": 5.87, "highest_NQR_line_MHz": 1.75}}}, "ground_state": {"method": "r²SCAN", "program": "dft", "energy_above_hull_meV_per_atom": 30, "magnetic_order": "none"}, "notes_on_the_results": {"notes": ["By Löwdin's projections, O11's p orbital along the axis of Vzz holds 1.52 electrons, and the two across it 1.77 each on average; O5's p orbital along the axis of Vzz holds 1.54 electrons, and the two across it 1.76 each on average; O9's p orbital along the axis of Vzz holds 1.53 electrons, and the two across it 1.77 each on average. These counts move charge from anions to cations, so they compare only between sites with like neighbours, and to about 0.03 electron. In our tests such counts followed large changes of a gradient, but not always those of about 10%.", "Where the asymmetry is near 1, Vzz's sign and axis say little.", "The remaining notes are on the crystal's structure and ground state.", "The crystal lies 30 meV per atom above another structure of this formula, one from the Materials Project in space group Fd-3m.", "Another structure of this formula, a measured one (COD 2016209) in space group P4_32_12, lies 22 meV per atom below the crystal."]}, "run_times": {"this_property": ["r²SCAN single point with electric field gradients (44 atoms, 72 k-points): 36 s on 16 vCPUs (AMD EPYC).", "r²SCAN single point (44 atoms, 72 k-points): 58 s on 16 vCPUs (AMD EPYC).", "Together these used 25 vCPU-minutes."]}}